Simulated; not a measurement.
{"formula": "Cs2KCeBr6", "space_group": "Fm-3m", "property": "Bader charges", "method": {"name": "r²SCAN+U (U = 1 eV on Ce), with Bader's analysis of the density", "program": "our DFT code", "known_error": "In our tests on over 100 crystals, our DFT code's and VASP's mean charges of an element differed by 0.01 e in the median, and by about 0.3 e at most, in perchlorates, where our DFT code's match a calculation with all the electrons."}, "notes": ["A Bader charge is not an oxidation state: in a salt it's usually smaller, and in an alloy it also counts how the atoms share the space.", "Our own script averages the atoms' charges, and gives any maximum of the density on a bond between two like atoms of a non-metal or metalloid to those atoms.", "The remaining notes are on the crystal's structure and ground state.", "In our tests on UO₂, CeO₂ and CeF₃, the gap in r²SCAN+U was about 1 to 3 eV too narrow (against the measured gaps in Chen and Kaltsoyannis, J. Phys. Chem. C 126, 11426, 2022; Lukens et al., Chemical Science, 2023; and Itoh et al., Journal of Luminescence, 2009).", "r²SCAN+U can choose the wrong magnetic order, or give one to a crystal that really has none."], "caution": "The crystal's structure or ground state is in some doubt; see the notes after the results.", "structure": {"cell": {"a": 12.003}, "sites": [["Cs", "8c", 0.25, 0.25, 0.25], ["K", "4a", 0, 0, 0], ["Ce", "4b", 0.5, 0.5, 0.5], ["Br", "24e", 0.2591, 0, 0]], "relaxed_in": "r²SCAN+U (U = 1 eV on Ce)", "starting_structure": "a calculated one from the Materials Project"}, "values": {"mean_charges_e": {"Cs": 0.9, "K": 0.83, "Ce": 1.98, "Br": -0.77}, "mean_basin_volumes_Å3": {"Cs": 47.0, "K": 20.0, "Ce": 20.5, "Br": 47.6}}, "ground_state": {"method": "r²SCAN+U", "program": "our DFT code", "energy_above_hull_meV_per_atom": 27, "magnetic_order": "ferromagnetic", "kind_of_order_is_decided_in_this_method": false}, "notes_on_the_results": {"notes": ["The basins leave out 3% of the cell, where the density is under 0.001 electrons per bohr³.", "The remaining notes are on the crystal's structure and ground state.", "The magnetic order is undecided, since the lowest states are too close to rank with confidence. The spins lie 8.5 Å or more apart and hardly couple, so they would be paramagnetic at all but the lowest temperatures."]}, "run_times": {"this_property": ["Our DFT code, r²SCAN+U single point with Bader charges (10 atoms, 128 k-points, spin-polarised): 50 s on 4 vCPUs (Intel Xeon)."]}}